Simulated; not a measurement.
{"formula": "KAg2SbS4", "space_group": "I-42m", "property": "relaxed structure and ground state", "method": {"name": "r²SCAN", "program": "VASP 6.6.1", "in_general": "The crystal is relaxed with density functional theory in VASP, a plane-wave PAW code, using r²SCAN, a meta-GGA functional, with spin. DFT starts from a learned potential's guess (PET-MAD or PET-OMat) where that lies near the starting structure, and from the starting structure too where the guess goes far. A few collinear magnetic orders are tried wherever a moment survives, and the relaxation keeps the starting symmetry unless such an order lowers it. All this is at 0 K, for perfectly ordered crystals, without zero-point energy, spin–orbit coupling, a Hubbard U or long-range dispersion forces. VASP gives the energies, forces and stresses, and our own optimiser moves the atoms and the cell, with the stress corrected for the finite cutoff."}, "structure": {"cell": {"a": 6.856, "c": 8.645}, "sites": [["K", "2a", 0, 0, 0], ["Ag", "4d", 0, 0.5, 0.25], ["Sb", "2b", 0, 0, 0.5], ["S", "8i", 0.1991, 0.1991, 0.3441]], "relaxed_in": "r²SCAN", "starting_structure": "a measured one from the Crystallography Open Database", "before_relaxation": {"space_group": "I-42m", "cell": {"a": 6.886, "c": 8.438}, "sites": [["K", "2a", 0, 0, 0], ["Ag", "4d", 0, 0.5, 0.25], ["Sb", "2b", 0, 0, 0.5], ["S", "8i", 0.199, 0.199, 0.342]]}}, "values": {"volume_Å3_per_atom": 25.4, "density_g_per_cm3": 4.13, "formation_energy_eV_per_atom": -0.493, "cohesive_energy_eV_per_atom": 3.1, "band_gap_eV": 0.74, "least_direct_gap_eV": 1.54, "magnetic_order": "none"}, "measured": ["Measured at an unlisted temperature: a = 6.886 Å and c = 8.438 Å (Schimek et al., Journal of Solid State Chemistry, 1996; COD 1509659). The relaxed volume is 1.6% larger. In the measured cell, the relaxed fractional coordinates put every atom within 0.02 Å of its measured place."], "notes_on_the_results": {"notes": ["Relaxed KAg₂SbS₄: space group I-42m, 8 atoms in the primitive cell, 25.40 Å³ per atom, 4.13 g/cm³", "Neighbours: K has 8 S (4 at 3.21 and 4 at 3.55 Å) [KS₈ triangular dodecahedron]. Ag has 4 S at 2.60 Å [AgS₄, with angles of 96 and 144°]. Sb has 4 S at 2.35 Å [SbS₄ tetrahedron]. S has 1 Sb at 2.35 Å, 2 Ag at 2.60 Å and 2 K at 3.21 and 3.55 Å.", "Formation energy: −0.493 eV per atom, from bcc K (space group Im-3m), fcc Ag (space group Fm-3m), rhombohedral Sb (space group R-3m) and orthorhombic S₈ (space group Fddd).", "Magnetism: no moments survive from a start with parallel spins.", "Band gap (r²SCAN): 0.74 eV, indirect, from the zone-boundary point k = (0, 0, 1) to Γ. The least direct gap is 1.54 eV, at the zone-boundary point k = (0, 0, 1). Here k is in the reciprocal axes of the conventional cell."]}, "run_times": {"this_calculation": ["VASP, r²SCAN single point, 3 runs (8 atoms): from 88 s (3×3×3 k-mesh, spin-polarised, light settings) to 2.9 min (128 k-points) on 4 vCPUs, summing to 6.9 min.", "The learned potential PET-OMat, finite-difference Hessian to precondition DFT's relaxation, 2 runs (8 atoms): 9 to 11 s each on 4 vCPUs (AMD EPYC).", "VASP, r²SCAN relaxation, 2 runs (8 atoms, 3 steps): 3.2 min (3×3×3 k-mesh) and 5.7 min (75 k-points) on 4 vCPUs.", "VASP, r²SCAN single point with band energies (8 atoms, 5×5×5 k-mesh, bands at 73 k-points): 7.8 min on 4 vCPUs (AMD EPYC).", "Together these used 96 vCPU-minutes."]}}